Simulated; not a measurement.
{"formula": "KH2PO2", "space_group": "C2/c", "property": "lattice thermal conductivity", "of": {"temperature_K": 600}, "method": {"name": "the phonons' Boltzmann equation with three-phonon, four-phonon and isotope scattering, and wave-like tunnelling between branches, on forces from r²SCAN", "program": "The DFT code, phono3py 4.13 and FourPhonon 1.3, with our own scripts for the force constants", "known_error": "In our tests near 300 K, some in PBEsol, crystals that were too anharmonic for this method or had imaginary modes came out at 0.3 to 4 times the measured value."}, "notes": ["Wavevectors q are in the reciprocal axes of the conventional cell.", "The remaining notes are on the crystal's structure and ground state.", "The gap in r²SCAN is typically 20 to 30% too narrow, by our tests."], "caution": "Some of these results are doubtful; see the notes after them.", "structure": {"cell": {"a": 7.325, "b": 7.235, "c": 7.164, "beta": 117.08}, "sites": [["K", "4e", 0, 0.1428, 0.25], ["H", "8f", 0.1331, 0.4457, 0.9064], ["P", "4e", 0, 0.6781, 0.25], ["O", "8f", 0.1216, 0.2143, 0.6643]], "relaxed_in": "r²SCAN", "starting_structure": "a measured one from the Crystallography Open Database"}, "values": {"conductivity_W_per_m_K": null}, "ground_state": {"method": "r²SCAN", "program": "dft", "energy_above_hull_meV_per_atom": 35, "magnetic_order": "none"}, "notes_on_the_results": {"notes": ["The conductivity isn't settled, since the calculation gives its phonons a mean width of 75.5% of their frequencies, counting none as over 100%, which is too wide for the method, whose limit is 8%. That width may be the method's error, since the crystal has stiff bonds, with phonons up to 2377 cm⁻¹, and where such bonds swing, as in a molecular ion, this method can overstate four-phonon scattering. Without four-phonon scattering, whose calculated rates are unsure once they are so high, the mean width would be 4.8%. The fitted force constants give no imaginary phonon.", "The solution itself came to 2.71 W/(m K), as a mean over directions. That and the figures below may be far off, and count as no values. In our tests, crystals that were too anharmonic mostly came out at 0.4 to 0.9 times their measured conductivities, but CuI at 4 times. The force constants were fitted to the forces in 118 randomly displaced supercells, with Born charges found by perturbation theory with r²SCAN.", "By direction, the solution came to 2.39 W/(m K) along a, 2.59 along b and 2.60 along c, and its principal values are 2.15, 2.59 and 3.38. The lowest lies 26° from a.", "The heat capacity is 2.24 MJ/(m³ K). In displacements as large as classical thermal motion's, the cubic forces are 24% of the harmonic ones. The strongest bonds set that figure, which says little of a loosely held atom. Over all the modes, most of which carry little heat, the phonons' widths are on average 75.5% of their frequencies, and would be 4.8% without four-phonon scattering. Four-phonon collisions make 80% of the scattering of those that carry the heat.", "Half of the heat is carried by phonons below 38 cm⁻¹, and nine tenths below 88, in a spectrum that reaches 2377 and whose widest gap runs from 1247 to 2340. Half is carried by free paths of over 1.1 nm, in modes that hold 0.47% of the heat capacity. Half is carried by phonons that are faster than 2.0 km/s, and half by those that live longer than 0.40 ps. These medians follow whichever modes still carry the heat, so more scattering can raise them.", "By frequency, in steps of 20 cm⁻¹ from zero, the shares of the heat are 15, 41, 23, 10, 3, 1, 1, 1, 1 and 0%, with 5% above 200. By branch, counted from the lowest at each wavevector, the first 6 carry 20, 33, 32, 3, 3 and 1%, and the other 30 together 8%.", "These are the 8 modes with the largest shares of the heat on this mesh of 686 wavevectors, each with its number of equivalent wavevectors, its frequency, speed and lifetime, and their joint share: branch 3 at q = (0, 1/7, 0), ×2, 23 cm⁻¹, 3.4 km/s, 2.2 ps, 5.3%; branch 3 at q = (1/7, 1/7, 0), ×4, 38 cm⁻¹, 4.0 km/s, 0.80 ps, 4.7%; branch 3 at q = (1/7, 0, 0), ×2, 32 cm⁻¹, 4.6 km/s, 0.91 ps, 4.1%; branch 2 at q = (0, 0, 1/7), ×2, 16 cm⁻¹, 2.1 km/s, 4.1 ps, 4.0%; branch 2 at q = (1/7, 1/7, 0), ×4, 20 cm⁻¹, 2.0 km/s, 2.3 ps, 3.6%; branch 2 at q = (0, 1/7, 0), ×2, 13 cm⁻¹, 1.9 km/s, 4.1 ps, 3.0%; branch 3 at q = (1/7, 1/7, −1/7), ×4, 43 cm⁻¹, 4.5 km/s, 0.29 ps, 2.2%; branch 3 at q = (1/7, 0, −1/7), ×2, 39 cm⁻¹, 4.9 km/s, 0.38 ps, 2.0%. The modes nearest Γ also stand for the longer waves that the mesh misses, so their shares, and those of the lowest frequencies, depend on the mesh. The four-phonon rates are sampled at random, so the lifetime and share of a mode that is scattered mostly that way can be far off.", "It would be 36% higher without four-phonon scattering, the same with one isotope of each element, and the same by relaxation times, which treat every collision as resisting the flow. Tunnelling between modes gives 98% of it, or 2.6 W/(m K), which is left out of the shares of the heat above. In grains of 100 nm, whose walls scatter every phonon, it is 2.71 W/(m K), or 100% as much. That includes 2.6 W/(m K) of tunnelling, which was calculated again with the walls' scattering added to the modes' widths. Of the heat in those grains, tunnelling aside, half is carried below 38 cm⁻¹ and nine tenths below 89, and the lowest three branches carry 85%. With tunnelling, the conductivity within such a grain is 2.38 W/(m K) along a, 2.59 along b and 2.60 along c. Tunnelling isn't calculated again for the mean values without four-phonon scattering and with one isotope of each element, but is held at 2.6 W/(m K).", "By the fitted force constants, the lowest optical mode at Γ is 66 cm⁻¹, moving the atoms mostly along b, with 35% of its kinetic energy on O, 33% on K and 30% on P; and the lowest mode of the waves that double the cell, at q = (0, 0, 1/2), is 41 cm⁻¹, moving the atoms mostly along b, with 38% of its kinetic energy on K, 31% on O and 29% on P. A mode can be low because its atoms are heavy, so these shares needn't show which atom is held most loosely.", "At 600 K its phonons are strongly damped. Heat then also shifts their frequencies, which is left out, and can change the value by a third or more. The widths and the four-phonon share may be too high, and the conductivity too low, since the crystal has stiff bonds, with phonons up to 2377 cm⁻¹, and where such bonds swing, as in a molecular ion, this method can overstate four-phonon scattering. Hydrogen's zero-point motion is large, and its effect on the force constants is left out. In our test, r²SCAN gave LiH 1.5 times its measured conductivity, and NaH 3 times a pressed pellet's.", "A separate calculation of its harmonic spectrum, by frozen waves, found no imaginary mode at its own wavevectors."]}, "run_times": {"this_property": ["Drawing of randomly displaced supercells: 1 s on 4 vCPUs (AMD EPYC).", "r²SCAN single point, 50 runs: from 6 s (36 atoms, 18 k-points) to 11 s (60 atoms, 12 k-points) on 16 vCPUs, summing to 6.7 min.", "r²SCAN single point, 72 runs: from 8 s (36 atoms, 2×2×2 k-mesh) to 19 s (48 atoms, 2×2×2 k-mesh) on 4 vCPUs (AMD EPYC), summing to 16 min.", "r²SCAN DFPT permittivity and Born charges with their ground state (12 atoms, 75 k-points, further k-points of its own for the field's response): 10 s on 16 vCPUs (AMD EPYC).", "phono3py and FourPhonon, phonon Boltzmann transport with three-phonon scattering and randomly sampled four-phonon processes, after a fit of force constants to given forces (12 atoms, 686 three-phonon q-points): 7.2 min on 16 vCPUs (AMD EPYC).", "Together these used 4.8 vCPU-hours."]}}